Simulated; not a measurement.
{"formula": "Sr2NiCu3As4", "space_group": "P-4m2", "property": "relaxed structure and formation energy", "method": {"name": "r²SCAN", "program": "dft", "known_error": "On compounds other than oxides and halides in our tests, it missed measured formation enthalpies by 0.06 eV per atom and volumes by 1.6% on average. Its competing phases and elements may have used any of our builds. Put on one zero, their energies agreed within 0.13 meV per atom in nine of ten, but about one magnetic run in fifty ended in another state."}, "notes": ["A learned potential took the relaxation's first steps, and DFT finished it. No distortion of lower symmetry was looked for, except any that an order of spins or orbitals brings, so the crystal may be unstable against one.", "The hull is built from a list of measured and predicted phases of these elements, in the same method. Most of those were relaxed by a learned potential and then loosely by DFT, which in a few left the potential's cell as it was.", "In our tests the cohesive energies of 22 transition metals missed by 0.4 eV per atom on average, and a compound carries its elements' errors in proportion.", "The states at the Fermi level are averaged over about 0.1 eV.", "A label such as Cu1 counts that element's sites, in the structure's order.", "Our list of phases has no other structure of this formula, so none was compared."], "structure": {"cell": {"a": 4.306, "c": 9.853}, "sites": [["Sr", "2g", 0, 0.5, 0.2457], ["Ni", "1a", 0, 0, 0], ["Cu", "1b", 0.5, 0.5, 0], ["Cu", "2g", 0, 0.5, 0.6255], ["As", "1c", 0.5, 0.5, 0.5], ["As", "1d", 0, 0, 0.5], ["As", "2g", 0, 0.5, 0.8759]], "relaxed_in": "r²SCAN", "before_relaxation": {"source": "a calculated one from the Alexandria database", "space_group": "P-4m2", "cell": {"a": 4.325, "c": 10.021}, "sites": [["Sr", "2g", 0, 0.5, 0.2459], ["Ni", "1a", 0, 0, 0], ["Cu", "1b", 0.5, 0.5, 0], ["Cu", "2g", 0, 0.5, 0.6287], ["As", "1c", 0.5, 0.5, 0.5], ["As", "1d", 0, 0, 0.5], ["As", "2g", 0, 0.5, 0.8754]]}}, "values": {"formation_energy_eV_per_atom": -0.6, "energy_above_hull_meV_per_atom": 50, "cohesive_energy_eV_per_atom": 3.74, "band_gap_eV": 0.0, "states_at_fermi_level_per_eV_per_atom": 0.47, "unenhanced_sommerfeld_coefficient_mJ_per_K2_per_mol_of_atoms": 1.1, "density_g_per_cm3": 6.58, "volume_Å3_per_atom": 18.27, "magnetic_order": "none", "dimensions_of_bonding": 3, "is_polar": false, "nearest_neighbours_Å": {"Cu–As": 2.47, "Ni–As": 2.48, "Sr–Ni": 3.24}, "neighbours": {"Sr": "2 Ni at 3.24 Å, 6 Cu (2 at 3.24 and 4 at 3.30 Å) and 8 As (4 at 3.27 and 4 at 3.30 Å) [1 more As at 3.64 Å]", "Ni": "4 As at 2.48 Å, 4 Cu at 3.04 Å and 4 Sr at 3.24 Å [NiAs₄ tetrahedron, angles 104 to 121°]", "Cu1": "4 As at 2.48 Å, 4 Ni at 3.04 Å and 4 Sr at 3.24 Å [CuAs₄ tetrahedron, angles 104 to 121°]", "Cu2": "5 As (1 at 2.47 and 4 at 2.48 Å) and 4 Sr at 3.30 Å [distorted CuAs₅ square pyramid]", "As1 and As2": "4 Cu at 2.48 Å and 4 Sr at 3.30 Å", "As3": "3 Cu (1 at 2.47 and 2 at 2.48 Å), 2 Ni at 2.48 Å and 4 Sr at 3.27 Å"}, "shortest_distances_of_other_pairs_Å": {"Cu–Cu": 3.92}, "lowest_mixture_of_other_formulas": [{"formula": "SrCuAs", "space_group": "P6_3/mmc", "share_of_atoms": 0.6, "formation_energy_eV_per_atom": -0.944, "structure_is_from": "the Materials Project"}, {"formula": "NiAs2", "space_group": "Pnnm", "share_of_atoms": 0.3, "formation_energy_eV_per_atom": -0.28, "structure_is_from": "the Materials Project"}, {"formula": "Cu", "share_of_atoms": 0.1}], "energy_above_that_mixture_meV_per_atom": 50}, "notes_on_the_results": {"notes": ["Through its 8 As, Sr shares faces with 4 Sr and 5 Cu, edges with 4 Sr, 2 Ni and 2 Cu, and corners with 4 Sr, 4 Ni and 8 Cu. Through its 4 As, Ni shares edges with 4 Sr and 4 Cu, and corners with 8 Sr, 4 Ni (Ni–As–Ni 121°) and 4 Cu. Through its 4 As, Cu1 shares edges with 4 Sr and 4 Ni, and corners with 8 Sr and 8 Cu (Cu–As–Cu 120 to 121°). Through its 5 As, Cu2 shares faces with 5 Sr, edges with 4 Cu, and corners with 4 Sr, 2 Ni and 6 Cu (Cu–As–Cu 120°).", "The formation energy is relative to fcc Sr (ferromagnetic in r²SCAN, unlike the real metal; the moments lower that metal by about 8 meV per Sr atom), ferromagnetic fcc Ni, fcc Cu and black As (not its usual form).", "No lower state came from starting with parallel or opposed spins. The first, coarse run had moments, which died in the relaxation."]}, "run_times": {"relaxation_and_ground_state": ["The learned potential PET-OMat, first guess at the structure, which DFT may not use (10 atoms): 12 s on 4 vCPUs (AMD EPYC).", "r²SCAN single point, 9 runs (10 atoms): from 14 s (192 k-points, light settings) to 29 s (486 k-points) on 4 vCPUs (AMD EPYC), summing to 3.0 min.", "r²SCAN single point, 3 runs (20 atoms, spin-polarised, light settings): from 22 s (100 k-points) to 34 s (128 k-points) on 16 vCPUs (AMD EPYC), summing to 79 s.", "r²SCAN relaxation, 2 runs (10 atoms, 196 k-points, spin-polarised, 6 steps): 17 to 19 s each on 16 vCPUs (AMD EPYC).", "r²SCAN single point with band energies (10 atoms, 256 k-points, bands at 126 k-points): 17 s on 16 vCPUs (AMD EPYC).", "Together these used 48 vCPU-minutes."]}}